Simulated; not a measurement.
{"formula": "Rb2Nb6VCl18", "space_group": "R-3", "property": "orbital make-up of the electronic states", "method": {"name": "r²SCAN+U (U = 1 eV on V), with Löwdin's projections of the states", "program": "our DFT code", "known_error": "In our tests on eleven compounds of Cr to Ni, VASP's U, which acts on other orbitals than our DFT code's, gave the d states 1 to 9 points more of the valence edge, in one made the lowest empty state another band's, and moved the d states' centre up by up to 0.4 eV and the anion's p down by up to 0.6 in the five where those were compared, while another choice of orbitals often changes a share by 10 to 60% of itself."}, "notes": ["Our DFT code projects the states on free atoms' orbitals, made orthogonal by Löwdin's method, and our own script averages over energy, so counts and shares are approximate.", "A shell's centre is the mean energy of the middle 80% of its filled states, over all its element's atoms, and its marks are the means around their 10% and 90% points. Its count includes its share of the bonds, so a formally empty shell has one too.", "Energies are from the valence-band top, and states are counted down to −17 eV. A shell may have gaps between its marks, so its centre is a mean and needn't be a level. Weight in a distant band can pull a mark far out, and the centre too.", "The U lowers the filled states of the shell that it acts on and raises the empty ones, so these figures depend on its size.", "The shares of the highest filled and the lowest empty state are means over any states that are degenerate with them. Those within 0.3 eV can differ, since a flatter band nearby can outweigh that state.", "The rest of the states lies in shells that aren't named, such as most elements' outer s, or in no orbital, as between the atoms. Most metals' empty p shells aren't projected on, so their neighbours' counts and shares take in part of that weight.", "These states are calculated without spin–orbit coupling, which would split Rb 4p.", "The remaining notes are on the crystal's structure and ground state.", "In our tests on five chlorides and bromides, the gap in r²SCAN with a U was up to 1.5 eV too narrow.", "r²SCAN+U can choose the wrong magnetic order, or give one to a crystal that really has none."], "caution": "The crystal's structure or ground state is in some doubt; see the notes after the results.", "structure": {"cell": {"a": 9.256, "c": 25.409}, "sites": [["Rb", "6c", 0, 0, 0.277], ["Nb", "18f", 0.045, 0.2009, 0.5469], ["V", "3a", 0, 0, 0], ["Cl", "18f", 0.0242, 0.2374, 0.9418], ["Cl", "18f", 0.0471, 0.2469, 0.1672], ["Cl", "18f", 0.0521, 0.2364, 0.3894]], "relaxed_in": "r²SCAN+U (U = 1 eV on V)", "starting_structure": "a calculated one from the Materials Cloud three-dimensional crystals database, as copied in the data set Massive Atomic Diversity"}, "values": {"filled_shells": {"Rb 4p": {"electrons_per_atom": 6.0, "centre_eV": -11.17, "lower_mark_eV": -11.2, "upper_mark_eV": -11.1}, "Nb 4d": {"electrons_per_atom": 3.8, "centre_eV": -3.08, "lower_mark_eV": -6.9, "upper_mark_eV": -0.8}, "V 3d": {"electrons_per_atom": 3.5, "centre_eV": -0.95, "lower_mark_eV": -3.8, "upper_mark_eV": -0.3}, "Cl 3p": {"electrons_per_atom": 5.4, "centre_eV": -4.32, "lower_mark_eV": -6.0, "upper_mark_eV": -2.4}}, "shares_within_0.3_eV_of_the_valence_band_top_percent": {"Nb 4d": 41, "V 3d": 30, "Cl 3p": 25, "the rest": 4}, "shares_within_0.3_eV_of_the_conduction_band_bottom_percent": {"Nb 4d": 82, "Cl 3p": 14, "the rest": 3}, "shares_of_the_highest_filled_state_percent": {"Nb 4d": 59, "Cl 3p": 32, "V 3d": 4, "the rest": 5}, "shares_of_the_lowest_empty_state_percent": {"Nb 4d": 81, "Cl 3p": 13, "the rest": 6}, "other_spins_edge_below_the_valence_band_top_eV": 0.01, "other_spins_edge_above_the_conduction_band_bottom_eV": 0.0, "top_and_bottom_have_opposite_spins": false}, "ground_state": {"method": "r²SCAN+U", "program": "our DFT code", "energy_above_hull_meV_per_atom": 0, "magnetic_order": "ferromagnetic", "kind_of_order_is_decided_in_this_method": false}, "notes_on_the_results": {"notes": ["The highest energy at which Rb 4p holds most of the states is −11.11 eV, and the next band begins 4.40 eV above that.", "The remaining notes are on the crystal's structure and ground state.", "The magnetic order is undecided, since the lowest states are too close to rank with confidence. The spins lie 9.3 Å or more apart and hardly couple, so they would be paramagnetic at all but the lowest temperatures."]}, "run_times": {"this_property": ["Our DFT code, r²SCAN+U single point with density of states (27 atoms, 4×4×4 k-mesh, 8×8×8 k-mesh for the density of states, spin-polarised): 3.0 min on 16 vCPUs (AMD EPYC)."]}}